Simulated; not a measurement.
{"formula": "LaCoSb", "space_group": "Cmcm", "property": "Mössbauer parameters", "of": {"nucleus": "121Sb"}, "method": {"name": "r²SCAN", "program": "dft", "known_error": "In our tests its isomer shifts missed 16 measured ones by 0.5 mm/s on average, and its quadrupole couplings missed 83 measured ones of various elements, three of them Sb's, by 10% in the median."}, "notes": ["The parameters are for atoms at rest. Velocities are for the γ ray of 37.13 keV. The coupling is eQVzz, for the ground level's tabulated quadrupole moment Q of −543 mb (Stone, IAEA, INDC(NDS)-0833, 2021).", "The hyperfine field rests on the calculated magnetic order, leaves out its orbital and dipolar parts, and isn't given as a value. At Sb in Pd₂MnSb it was 15% too large (Phys. Rev. C 13, OSTI 7362589).", "The isomer shift is against InSb, from the density at the nucleus by a straight line that is fitted to the measured shifts of 16 sites. In our tests that line put InSb itself at +0.47 mm/s, and not at zero. How well it ranks similar crystals hasn't been tested.", "Spin–orbit coupling is left out, which can move the gradients at and beside Sb. In our tests it moved some heavy elements' by next to nothing, and Bi's in Bi₂Se₃ by over half.", "The gradients are those of the magnetic state, whose order, uneven filling of the orbitals or slight distortion can give a site a gradient or an asymmetry that the structure's symmetry forbids.", "The remaining notes are on the crystal's structure and ground state.", "r²SCAN can give a metal moments that are too large, or that the real one lacks, and can choose the wrong order."], "caution": "The crystal's structure or ground state is in some doubt; see the notes after the results.", "structure": {"cell": {"a": 4.495, "b": 7.566, "c": 8.665}, "sites": [["La", "4a", 0, 0, 0], ["Co", "4c", 0, 0.3165, 0.25], ["Sb", "4c", 0, 0.6598, 0.25]], "relaxed_in": "r²SCAN", "starting_structure": "a guess, made by putting other elements into a known structure and scaling its cell"}, "values": {"sites": {"Sb": {"isomer_shift_mm_per_s": 2.1, "quadrupole_coupling_mm_per_s": -0.5, "Vzz_1e21_V_per_m2": 1.14, "asymmetry": 0.7, "Vzz_axis": "along a", "contact_hyperfine_field_T": null}}}, "ground_state": {"method": "r²SCAN", "program": "dft", "energy_above_hull_meV_per_atom": 362, "magnetic_order": "antiferromagnetic", "kind_of_order_is_decided_in_this_method": false}, "notes_on_the_results": {"notes": ["At Sb the calculation gives a contact hyperfine field of size 2.7 T.", "By Löwdin's projections, Sb's valence shell holds 1.52 s and 3.91 p electrons, of which the p orbital along the axis of Vzz holds 1.27 electrons, and the two across it 1.32 each on average. These counts move charge from anions to cations, so they compare only between sites with like neighbours, and to about 0.03 electron. In our tests an imbalance of under 0.2 electron followed the gradient poorly. In a few test crystals an s electron was worth about −19 mm/s of shift, and a p electron +1.", "The remaining notes are on the crystal's structure and ground state.", "The crystal's relaxation began in space group Pnma with 12 atoms in the primitive cell, and ended within 0.03 Å of the higher symmetry of space group Cmcm.", "Started from a learned potential's guess instead, DFT relaxes the crystal into another form, with space group Pnma and 22.77 Å³ per atom, which is 11 meV per atom lower, and which the energy above the hull doesn't count."]}, "run_times": {"this_property": ["r²SCAN single point with electric field gradients, 2 runs (12 atoms, spin-polarised): 1.8 min (320 k-points) and 2.8 min (600 k-points) on 16 vCPUs (AMD EPYC).", "r²SCAN single point (12 atoms, 320 k-points, spin-polarised): 2.5 min on 16 vCPUs (Intel Xeon).", "Together these used 1.9 vCPU-hours."]}}